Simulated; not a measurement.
{"formula": "Rb2Cd5As4", "space_group": "Cmcm", "property": "band gap", "method": {"name": "HSE06, without phonons or spin–orbit coupling, but for the values that name the coupling", "program": "dft", "known_error": "In our tests on 27 semiconductors to which it gave under 1 eV, HSE06 missed the measured gap by 0.2 eV on average."}, "notes": ["The change that spin–orbit coupling makes to the gap is from HSE06 made self-consistent with it.", "In our tests on 16 gaps under 4 eV, HSE06 with the coupling was 0.2 eV narrower than measured on average, and it can be 1 eV narrower in an ionic crystal."], "values": {"band_gap_eV": 0.4, "gap_type": "direct", "valence_top_at": "Γ", "conduction_bottom_at": "Γ", "least_direct_gap_eV": 0.4, "band_gap_with_spin_orbit_eV": 0.32, "least_direct_gap_with_spin_orbit_eV": 0.32}, "structure": {"cell": {"a": 12.423, "b": 7.576, "c": 12.486}, "sites": [["Rb", "8e", 0.2093, 0, 0], ["Cd", "4c", 0, 0.0064, 0.25], ["Cd", "8f", 0, 0.3495, 0.6059], ["Cd", "8g", 0.1469, 0.3809, 0.25], ["As", "8f", 0, 0.2736, 0.0992], ["As", "8g", 0.1568, 0.7519, 0.25]], "relaxed_in": "r²SCAN+rVV10", "starting_structure": "a measured one from the Crystallography Open Database"}, "ground_state": {"method": "r²SCAN+rVV10", "program": "dft", "energy_above_hull_meV_per_atom": 0, "band_gap_eV": 0.19, "magnetic_order": "none"}, "run_times": {"this_property": ["HSE06 single point with band energies, 2 runs (22 atoms, 32 k-points): 53 s (bands at 1 k-point) and 69 s (bands at 4 k-points) on 32 vCPUs (Intel Xeon).", "HSE06 single point with band energies, 2 runs (22 atoms, 12 k-points): 46 s (bands at 3 k-points) and 76 s (bands at 4 k-points) on 16 vCPUs (Intel Xeon).", "r²SCAN+SOC single point with band energies (22 atoms, 24 k-points, with a search for the band edges over many further k-points): 56 s on 16 vCPUs (Intel Xeon).", "HSE06+SOC single point (22 atoms, 12 k-points): 1.9 min on 32 vCPUs (AMD EPYC).", "HSE06+SOC single point with band energies, 3 runs (22 atoms, 12 k-points, bands at 4 k-points): 3.4 to 10 min each on 32 vCPUs, summing to 17 min.", "r²SCAN single point (22 atoms, 18 k-points): 26 s on 4 vCPUs (Intel Xeon).", "r²SCAN single point (22 atoms, 75 k-points): 11 s on 16 vCPUs (Intel Xeon).", "r²SCAN single point with band energies, 2 runs (22 atoms, 48 k-points): 13 s (bands at 10 k-points) and 27 s (bands at 56 k-points) on 16 vCPUs (Intel Xeon).", "r²SCAN single point with band energies (22 atoms, 48 k-points, bands at 4 k-points): 26 s on 4 vCPUs (Intel Xeon).", "Together these used 12 vCPU-hours."]}}